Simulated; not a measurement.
{"formula": "TlPbPuBr6", "space_group": "P-31c", "property": "orbital make-up of the electronic states", "method": {"name": "r²SCAN+U (U = 1 eV on Pu), with Löwdin's projections of the states", "program": "dft", "known_error": "We haven't tested it with a U on an f shell, and without a U another choice of orbitals often changes a share by 10 to 60% of itself, and typically moves a centre by 0.1 eV, or by 0.3 for an early metal's d and 0.7 for a metal's p."}, "notes": ["The DFT code projects the states on free atoms' orbitals, made orthogonal by Löwdin's method, and our own script averages over energy, so counts and shares are approximate.", "A shell's centre is the mean energy of the middle 80% of its filled states, over all its element's atoms, and its marks are the means around their 10% and 90% points. Its count includes its share of the bonds, so a formally empty shell has one too.", "Energies are from the valence-band top, and states are counted down to −12 eV, or −17 for Tl 6s, Tl 6p, Pb 6s, Pb 6p, Pu 6d and Br 4p. A shell may have gaps between its marks, so its centre is a mean and needn't be a level. Weight in a distant band can pull a mark far out, and the centre too.", "The U lowers the filled states of the shell that it acts on and raises the empty ones, so these figures depend on its size.", "In reality the 5f states of Pu are much changed by spin–orbit coupling and by correlation, which are left out, so their figures are only a rough guide.", "The shares of the highest filled and the lowest empty state are means over any states that are degenerate with them. Those within 0.3 eV can differ, since a flatter band nearby can outweigh that state.", "The rest of the states lies in shells that aren't named, such as most elements' outer s, or in no orbital, as between the atoms. Most metals' empty p shells aren't projected on, so their neighbours' counts and shares take in part of that weight.", "The d shell of Pu is wide enough to take in part of the neighbours' states, so its weight in the filled states can be too high.", "These states are calculated without spin–orbit coupling, which would split Br 4p, Pb 6p and Tl 6p.", "The remaining notes are on the crystal's structure and ground state.", "With spin–orbit coupling a gap in r²SCAN+U is usually too narrow, so it needn't be nearer the real one than the gap without.", "r²SCAN+U can choose the wrong magnetic order, or give one to a crystal that really has none."], "caution": "The crystal's structure or ground state is in some doubt; see the notes after the results.", "structure": {"cell": {"a": 7.694, "c": 13.909}, "sites": [["Tl", "2b", 0, 0, 0], ["Pb", "2c", "1/3", "2/3", 0.25], ["Pu", "2d", "2/3", "1/3", 0.25], ["Br", "12i", 0.0141, 0.3702, 0.631]], "relaxed_in": "r²SCAN+U (U = 1 eV on Pu)", "starting_structure": "a calculated one from the Alexandria database"}, "values": {"filled_shells": {"Tl 6s": {"electrons_per_atom": 2.0, "centre_eV": -3.83, "lower_mark_eV": -4.7, "upper_mark_eV": -0.9}, "Tl 6p": {"electrons_per_atom": 0.7, "centre_eV": null, "lower_mark_eV": null, "upper_mark_eV": -1.6}, "Pb 6s": {"electrons_per_atom": 2.0, "centre_eV": -6.73, "lower_mark_eV": -7.7, "upper_mark_eV": -1.0}, "Pb 6p": {"electrons_per_atom": 1.3, "centre_eV": null, "lower_mark_eV": null, "upper_mark_eV": -2.1}, "Pu 6d": {"electrons_per_atom": 1.8, "centre_eV": null, "lower_mark_eV": null, "upper_mark_eV": -1.6}, "Pu 5f": {"electrons_per_atom": 5.2, "centre_eV": -0.61, "lower_mark_eV": -1.9, "upper_mark_eV": -0.1}, "Br 4p": {"electrons_per_atom": 5.3, "centre_eV": -2.02, "lower_mark_eV": -3.1, "upper_mark_eV": -1.1}}, "shares_within_0.3_eV_of_the_valence_band_top_percent": {"Pu 5f": 83, "Br 4p": 14, "Pb 6s": 1, "Tl 6s": 1, "the rest": 1}, "shares_within_0.3_eV_of_the_conduction_band_bottom_percent": {"Pu 5f": 92, "Br 4p": 6, "the rest": 1}, "shares_of_the_highest_filled_state_percent": {"Br 4p": 44, "Pu 5f": 42, "Tl 6s": 6, "Pb 6s": 5, "Pu 6d": 1, "the rest": 1}, "shares_of_the_lowest_empty_state_percent": {"Pu 5f": 92, "Br 4p": 5, "Tl 6p": 1, "the rest": 1}, "other_spins_edge_below_the_valence_band_top_eV": 0.39, "other_spins_edge_above_the_conduction_band_bottom_eV": 1.65, "top_and_bottom_have_opposite_spins": false}, "ground_state": {"method": "r²SCAN+U", "program": "dft", "energy_above_hull_meV_per_atom": 20, "magnetic_order": "ferromagnetic", "kind_of_order_is_decided_in_this_method": false}, "notes_on_the_results": {"notes": ["Part of Tl 6p lies far down, among the s bands, which pull its lower mark down to −14.2 eV, and can pull its centre too, which comes out at −4.24 eV, so neither is given as a value.", "Part of Pb 6p lies far down, among the s bands, which pull its lower mark down to −13.4 eV, and can pull its centre too, which comes out at −3.82 eV, so neither is given as a value.", "Part of Pu 6d lies far down, among the s bands, which pull its lower mark down to −14.3 eV, and can pull its centre too, which comes out at −4.63 eV, so neither is given as a value.", "The remaining notes are on the crystal's structure and ground state.", "The ground state's moments on plutonium are the spins alone, without the orbital moments that spin–orbit coupling brings. The real moments on plutonium, and their order, may be quite different, or they may vanish.", "The magnetic order is undecided, since the lowest states are too close to rank with confidence. The spins lie 7.7 Å or more apart and hardly couple, so they would be paramagnetic at all but the lowest temperatures.", "The gap depends on the order: in r²SCAN+U and on the same k-points, another state, with opposed spins and no net moment, has a gap that is 0.07 eV wider.", "An order of the f orbitals shifts atoms by up to 0.02 Å, which is averaged out in the structure that is given.", "The electrons with a U may settle in several states, and this is the lowest that a search found in this cell."]}, "run_times": {"this_property": ["r²SCAN+U single point with density of states (18 atoms, 48 k-points, 324-point k-mesh for the density of states, spin-polarised): 4.0 min on 16 vCPUs (Intel Xeon)."]}}